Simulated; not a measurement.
{"formula": "KSb3O4Cl2", "space_group": "Amm2", "property": "spin–orbit splittings at the band edges", "method": {"name": "r²SCAN with spin–orbit coupling", "program": "dft", "known_error": "In our tests on 11 semiconductors with no atom heavier than tellurium, r²SCAN's split-off energies were typically 5% under the measured ones (in Carrier and Wei, arXiv:cond-mat/0403409), while its gaps are usually too narrow, and its spin splittings have had only one test against measurement (Sakano et al., arXiv:1205.3005)."}, "notes": ["The bands, and so the gap, were made self-consistent with spin–orbit coupling, with no atom moved.", "Coordinates of k are in the reciprocal axes of the conventional cell.", "The remaining notes are on the crystal's structure and ground state.", "The gap in r²SCAN is typically 20 to 30% too narrow, by our tests."], "values": {"r²SCAN_gap_without_the_coupling_eV": 2.42, "r²SCAN_gap_with_the_coupling_eV": 2.37, "valence_top_at": "near k = (0.5, 0.38, 1)", "conduction_bottom_at": "near k = (0.02, 0, 1)", "valence_spin_splitting_meV": 11, "conduction_spin_splitting_meV": 26, "conduction_spin_splitting_coefficient_α_eV_Å": 0.53}, "structure": {"cell": {"a": 5.388, "b": 5.381, "c": 12.714}, "sites": [["K", "2a", 0, 0, 0], ["Sb", "2a", 0, 0, 0.2733], ["Sb", "2b", 0.5, 0, 0.4358], ["Sb", "2b", 0.5, 0, 0.7694], ["O", "8f", 0.2624, 0.2372, 0.3525], ["Cl", "2a", 0, 0, 0.6306], ["Cl", "2b", 0.5, 0, 0.1146]], "relaxed_in": "r²SCAN", "starting_structure": "a calculated one, made by putting other elements into a structure from the Materials Project or the Crystallography Open Database and relaxing it with the learned potential PET-OMat"}, "ground_state": {"method": "r²SCAN", "program": "dft", "energy_above_hull_meV_per_atom": 44, "magnetic_order": "none"}, "notes_on_the_results": {"notes": ["Without the coupling, neither edge is a threefold level that lies clear of the other bands, so no split-off energy is given.", "Spins at the valence edge: the band's two branches lie 11 meV apart, with their spins along [1 0 0]. The edge is a valley away from the k-points at which time reversal makes them meet, so it has no linear coefficient.", "Spins at the conduction edge: the band's two branches lie 26 meV apart. The edge lies 0.024 Å⁻¹ from the zone-boundary point k = (0, 0, 1), where time reversal makes them meet, and 8.0 meV lower than the band there. Near that point they part by 2αk, with a linear coefficient α of 0.53 eV Å along [1 0 0], 0.48 along [0 1 0], and next to nothing at right angles to both. The spins circle round the point at right angles to k, in Rashba's pattern. Their component along any one axis makes up at most 56% of their squared length, with each direction of k weighted by its splitting squared. Rashba's pattern makes up 100% of the spins' squared length, with the same weights."]}, "run_times": {"this_property": ["r²SCAN+SOC single point with band energies (10 atoms, 75 k-points, with a search for the band edges over many further k-points): 24 s on 16 vCPUs (Intel Xeon)."]}}